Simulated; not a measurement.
{"formula": "TaZnGaAl", "space_group": "I-4m2", "property": "Bader charges", "method": {"name": "r²SCAN, with Bader's analysis of the density", "program": "our DFT code", "known_error": "In our tests on over 100 crystals, our DFT code's and VASP's mean charges of an element differed by 0.01 e in the median, and by about 0.3 e at most, in perchlorates, where our DFT code's match a calculation with all the electrons."}, "notes": ["A Bader charge is not an oxidation state: in a salt it's usually smaller, and in an alloy it also counts how the atoms share the space.", "Our own script averages the atoms' charges, and gives any maximum of the density on a bond between two like atoms of a non-metal or metalloid to those atoms.", "Electrons between the atoms, as in an electride, count as an atom's unless the density has a maximum there.", "The values leave out spin–orbit coupling."], "structure": {"cell": {"a": 3.761, "c": 8.702}, "sites": [["Ta", "2a", 0, 0, 0], ["Zn", "2c", 0, 0.5, 0.25], ["Ga", "2d", 0, 0.5, 0.75], ["Al", "2b", 0, 0, 0.5]], "relaxed_in": "r²SCAN", "starting_structure": "a calculated one from the Alexandria database"}, "values": {"mean_charges_e": {"Ta": -0.1, "Zn": -0.27, "Ga": -0.43, "Al": 0.8}, "mean_basin_volumes_Å3": {"Ta": 19.6, "Zn": 14.5, "Ga": 16.5, "Al": 10.9}}, "ground_state": {"method": "r²SCAN", "program": "our DFT code", "energy_above_hull_meV_per_atom": 109, "magnetic_order": "none"}, "run_times": {"this_property": ["Our DFT code, r²SCAN single point with Bader charges (4 atoms, 3,888 k-points): 35 s on 4 vCPUs (Intel Xeon)."]}}